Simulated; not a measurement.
{"formula": "Ba3Ga2Si4", "space_group": "C2/m", "property": "plasma frequency and Fermi velocity", "method": {"name": "r²SCAN", "program": "The DFT code and BoltzTraP2 26.3.1", "known_error": "In our tests on 28 metals, its plasma frequencies missed the measured ones by 13% in the median and were mostly too high, most of all in the magnets Fe and FeSn, at 1.7 and 2.6 times the measured."}, "notes": ["BoltzTraP2 interpolated the bands from 686 irreducible k-points. The sums over the Fermi surface are at 300 K, without spin–orbit coupling. The plasma frequency is Drude's, unscreened. All electrons are taken to have one mean free path λ, which isn't calculated. Correlations that make electrons heavier are left out."], "values": {"plasma_frequency_eV": 3.31, "rms_fermi_velocity_1e5_m_per_s": 5.44, "resistivity_times_mean_free_path_1e-16_ohm_m2": 25.3, "lowest_plasma_frequency_eV": 1.87, "highest_plasma_frequency_eV": 4.28, "resistivity_times_mean_free_path_along_best_axis_1e-16_ohm_m2": 15.6, "resistivity_times_mean_free_path_along_worst_axis_1e-16_ohm_m2": 67.2}, "structure": {"cell": {"a": 12.58, "b": 4.211, "c": 8.867, "beta": 89.5}, "sites": [["Ba", "2a", 0, 0, 0], ["Ba", "4i", 0.3339, 0, 0.3298], ["Ga", "4i", 0.392, 0, 0.7233], ["Si", "4i", 0.0609, 0, 0.3964], ["Si", "4i", 0.2814, 0, 0.9504]], "relaxed_in": "r²SCAN", "starting_structure": "a calculated one from the Alexandria database"}, "ground_state": {"method": "r²SCAN", "program": "dft", "energy_above_hull_meV_per_atom": 10, "magnetic_order": "none"}, "notes_on_the_results": {"notes": ["The plasma frequency is 4.28 eV along b, 3.33 at 25° from [10−1] and 1.87 at 6° from [101], with a root mean square of 3.31. On their own k-mesh, these sums have 0.37 states per eV and atom at the Fermi level.", "The resistivity times λ is 15.6 × 10⁻¹⁶ Ω m² along b, 25.0 at 26° from [10−1] and 67.2 at 7° from [101], with a harmonic mean of 25.3."]}, "run_times": {"this_property": ["r²SCAN single point with band energies, 5 runs (9 atoms, 240 k-points): from 12 s (bands at 257 k-points) to 24 s (bands at 686 k-points) on 16 vCPUs (AMD EPYC), summing to 90 s.", "BoltzTraP2, band interpolation and Boltzmann transport, 3 runs (9 atoms): from 3 s (4 bands, 91 irreducible k-points) to 6 s (5 bands, 686 irreducible k-points) on 4 vCPUs (AMD EPYC), summing to 13 s.", "Together these used 25 vCPU-minutes."]}}